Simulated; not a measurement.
{"formula": "AgBr", "space_group": "Fm-3m", "property": "sound speeds, the Debye temperature, and rough estimates of the thermal conductivity", "method": {"name": "Christoffel's equation for sound, starting from the crystal as relaxed in vdW-DF-cx", "program": "VASP 6.6.1", "run_in": "vdW-DF-cx", "by_quantity": ["Debye temperature, longitudinal speed of sound, transverse speed of sound: vdW-DF-cx, from the elastic constants"], "in_general": "The elastic constants, from strained cells in the ground state's own method, give the speeds and the Debye temperature. Cahill's model gives the conductivity of a glass, and Slack's formula a rough one for the crystal, with no scattering calculated and the anharmonicity guessed from Poisson's ratio. In our test on 51 measured crystals, with r²SCAN's elastic constants, Slack's was typically off by a factor of 2.6, either way. The ground state's own program gives the stresses. Our own scripts fit the elastic constants to them, and apply the published formulas."}, "values": {"longitudinal_sound_speed_of_a_polycrystal_in_km/s": 3.07, "shear_sound_speed_of_a_polycrystal_in_km/s": 1.22, "Debye_mean_of_the_sound_speeds_in_km/s": 1.34, "highest_sound_speed_in_any_direction_in_km/s": 3.4, "lowest_sound_speed_in_any_direction_in_km/s": 0.93, "acoustic_impedance_of_a_polycrystal_in_MRayl": 20.6, "Debye_temperature_from_the_elastic_constants_in_K": 140, "least_lattice_thermal_conductivity_at_300_K_by_Cahill's_model_in_W/(m_K)": 0.37, "lattice_thermal_conductivity_at_300_K_by_Slack's_formula_in_W/(m_K)": 0.6}, "structure": {"cell": {"a": 5.708}, "sites": [["Ag", "4a", 0, 0, 0], ["Br", "4b", 0.5, 0.5, 0.5]], "relaxed_in": "vdW-DF-cx", "starting_structure": "a measured one from the Crystallography Open Database"}, "notes_on_the_results": {"notes": ["Sound, from the elastic constants by VASP's vdW-DF-cx: in a polycrystal 3.07 km/s lengthwise and 1.22 in shear, from a bulk modulus of 49.7 GPa, a shear modulus of 10.0 GPa and a density of 6.71 g/cm³. Its acoustic impedance is 20.6 MRayl.", "The three waves' speeds in km/s are 3.40, 0.93 and 0.93 along a. Over all directions they range from 0.93 to 3.40.", "Debye temperature: 140 K, from a mean speed of 1.34 km/s, which is over the single crystal's directions and weights the slowest waves most.", "Cahill's model gives 0.37 W/(m K) at 300 K for the conductivity that its lattice would have as a glass, which is roughly the least that it could have.", "Slack's formula gives 0.61 W/(m K) at 300 K, for 2 atoms in the primitive cell and a Grüneisen parameter of 2.69, which is only guessed from Poisson's ratio, 0.41. No scattering of phonons was calculated."]}, "run_times": {"this_calculation": ["The learned potential PET-OMat, finite-difference Hessian to precondition DFT's relaxation, 2 runs (2 atoms): 1 s each on 4 vCPUs (AMD EPYC).", "VASP, vdW-DF-cx relaxation in a fixed cell for the elastic constants, 2 runs (2 atoms, 10×10×10 k-mesh, 1 step): 37 to 45 s each on 16 vCPUs (AMD EPYC).", "Together these used 22 vCPU-minutes."]}}